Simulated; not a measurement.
{"formula": "Tl2Hg3Se4", "space_group": "C2/c", "property": "the gap in a hybrid made for molecules, with unscreened exchange at long range", "method": {"name": "a long-range corrected hybrid, starting from the crystal as relaxed in r²SCAN+rVV10", "program": "dft", "settings": {"hybrid": "CAM-B3LYP"}, "run_in": "CAM-B3LYP", "as_run": ["The DFT code calculated the crystal as relaxed in r²SCAN+rVV10, with no atom moved, in CAM-B3LYP, which has 19% exact exchange at short range and 65% at long range, with parameters fitted to molecules."], "in_general": "CAM-B3LYP (Yanai et al., 2004) and LC-ωPBE (Vydrov and Scuseria, 2006) lack a crystal's screening. Spin–orbit coupling and zero-point motion are left out. Allowing for those, in our tests CAM-B3LYP's gaps were 1 to 3 eV too wide in semiconductors and main-group oxides, and LC-ωPBE's 4 to 5, reaching 5 and 7 with partly filled d shells. CAM-B3LYP was within about 1 eV in alkali halides and alkaline-earth fluorides. The DFT code gives the levels and the moments. Our own scripts find the band edges, taking levels between the k-mesh's points from a like hybrid of shorter range.", "caveats": ["Spin–orbit coupling, which is left out, may narrow this gap. In our tests on 202 insulators with thallium, pooled over methods from PBE and r²SCAN to hybrids and G₀W₀, it took 0.15 eV off the gap in the median, and up to 1.0."]}, "notes": ["The DFT code calculated the crystal as relaxed in r²SCAN+rVV10, with no atom moved, in CAM-B3LYP, which has 19% exact exchange at short range and 65% at long range, with parameters fitted to molecules."], "structure": {"cell": {"a": 12.01, "b": 6.972, "c": 13.282, "beta": 116.2}, "sites": [["Tl", "8f", 0.1661, 0.0861, 0.0472], ["Hg", "4e", 0, 0.1349, 0.25], ["Hg", "8f", 0.0572, 0.3802, 0.6528], ["Se", "8f", 0.0987, 0.3597, 0.4325], ["Se", "8f", 0.1839, 0.1026, 0.7624]], "relaxed_in": "r²SCAN+rVV10", "starting_structure": "a measured one from the Crystallography Open Database"}, "values": {"band_gap_by_CAM-B3LYP_in_eV": 4.23}, "notes_on_the_results": {"notes": ["Band gap (CAM-B3LYP): 4.23 eV, indirect, from a point near k = (0.87, 0.32, −0.32) to Γ. The least direct gap is 4.36 eV, at Γ. Spin–orbit coupling, which is left out, may narrow this gap. In our tests on 202 insulators with thallium, pooled over methods from PBE and r²SCAN to hybrids and G₀W₀, it took 0.15 eV off the gap in the median, and up to 1.0. r²SCAN+rVV10's own gap is 1.35 eV, and its least direct gap is 1.42 eV. Here k is in the reciprocal axes of the conventional cell."]}, "run_times": {"this_calculation": ["CAM-B3LYP single point (18 atoms, 32 k-points): 2.4 min on 32 vCPUs (AMD EPYC).", "The DFT code, double-range-separated hybrid single point with band energies (18 atoms, 32 k-points, bands at 5 k-points): 2.4 min on 32 vCPUs (AMD EPYC).", "Together these used 2.5 vCPU-hours."]}}